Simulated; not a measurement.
{"material": "A stack of α-In₂Se₃ (fourfold side down), α-In₂Se₃ (fourfold side down) and α-In₂Se₃ (fourfold side up), from the bottom, stacked as AbBcA CaAbC BaCcB", "series": ["3 layers of α-In₂Se₃: the stacking changes"], "method": "Plane-wave PAW DFT in VASP, with static nuclei and a dipole correction, for a free-standing stack. It's relaxed in r²SCAN+rVV10 at 380 eV and 9×9 k-points, and again in each of rev-vdW-DF2, optB86b-vdW and LDA, on that method's own lattice. The lattice is the lone layer's. HSE06-D3(BJ) gives single points on the r²SCAN+rVV10 structures, at 350 eV and 6×6 k-points. Levels are generalised Kohn–Sham ones, on the mesh and the lines of symmetry, or for HSE06 on its mesh and at the main method's edges and valleys. Spin–orbit coupling is left out unless it's named, and starts with spin were tried in r²SCAN+rVV10. Each layer's type of structure is assumed, and it may never have been made in that form. The stacking is chosen, and keeps its threefold symmetry. It needn't be the lowest. Where a gap is closed, or so small that the smearing lets charge cross it, those k-points are too few. So unless a doubt says otherwise, the levels there, and any step and moved electrons, are from single points with 30×30 k-points and a smearing of 0.01 eV. So is the binding energy, while the structures keep the usual settings. The FFT grids are set by hand, so that compared runs share them, and VASP warns wherever one is under its accurate size.", "definitions": "A stacking's letters are its planes' sites from the bottom, with capitals for the anions and a space between layers. Two layers are parallel if the sites run the same way from the first plane of each to its second. The binding energy is against the layers alone on the same lattice, per area of one interface, and a spacing is between the facing planes of atoms. The potential's step is the electrostatic potential in the vacuum above less that below, and so is positive where the dipole points up. An electron's vacuum level is that much higher below than above. The polarisation is the dipole per area, which is ε₀ times the step. The moved electrons are those that cross the middle of a gap as the layers are put together. A rise is null if it's under 60 mV and the bands touch or overlap.", "known_errors": ["Against measurements, r²SCAN+rVV10's mean absolute error, as a share of their mean, is 16% for the steps of BN's and four dichalcogenides' parallel stacks of 2 to 6 layers (chiefly Wang et al., arXiv:2108.07659, and Cao et al., arXiv:2407.20303; 14 values, mostly too low; 18% in changes between like cases, with 13 of 16 the right way; mark met); 0.3% for hexagonal layers' lattice constants, against their bulk crystals' (11 values, mostly too high; 2.2% in changes between like cases, with 53 of 53 the right way; mark met); 1.6% for the distances between layers' middles, against their bulk crystals' (13 values, mostly too high; 3.4% in changes between like cases, with 67 of 67 the right way; mark met). The marks are our own, and were set beforehand.", "r²SCAN+rVV10's steps are 10% off measured ones in bilayers and 20% in thicker stacks, for BN and dichalcogenides. It puts MoS₂'s above those of WS₂, MoSe₂ and WSe₂, where the one study of all four puts it lowest.", "The LDA has no long-range dispersion. Its binding energies in an early sample of bilayers differ from r²SCAN+rVV10's by 34% (144 cases, mostly below, and 50% at worst).", "Band edges and gaps weren't checked against measurements. These methods' gaps, HSE06's included, are usually under a free layer's quasiparticle gap."], "doubts": ["Some of these results are doubtful; see the notes after them."], "layers": [{"layer": "α-In₂Se₃ (fourfold side down)", "structure": "of α-In₂Se₃'s type", "r²SCAN+rVV10": {"own_lattice_constant_A": 4.028, "strain_percent": 0.0, "size_of_its_own_step_V": 1.364}}, {"layer": "α-In₂Se₃ (fourfold side up)", "structure": "of α-In₂Se₃'s type", "r²SCAN+rVV10": {"own_lattice_constant_A": 4.028, "strain_percent": 0.0, "size_of_its_own_step_V": 1.364}}], "each_layer_against_the_one_below": ["parallel", "antiparallel"], "lattice_constant_A": {"r²SCAN+rVV10": 4.028, "rev-vdW-DF2": 4.057, "optB86b-vdW": 4.047, "LDA": 3.982}, "binding_energy_meV_per_A2": {"r²SCAN+rVV10": 15.92, "LDA": 11.17}, "spacings_from_the_bottom_A": {"r²SCAN+rVV10": [3.139, 3.061], "rev-vdW-DF2": [3.041, 2.907], "optB86b-vdW": [3.038, 2.913], "LDA": [2.911, 2.758]}, "potential's_step_mV": {"r²SCAN+rVV10": -1221.4, "rev-vdW-DF2": -809.2, "optB86b-vdW": -821.7, "LDA": -842.2, "HSE06-D3(BJ)": -1389.2}, "methods_agree_on_its_sign": "yes", "polarisation_pC_per_m": {"r²SCAN+rVV10": -10.815, "rev-vdW-DF2": -7.165, "optB86b-vdW": -7.275, "LDA": -7.457, "HSE06-D3(BJ)": -12.3}, "rise_of_the_mean_potential_at_the_atoms_from_each_layer_to_the_next_mV": {"r²SCAN+rVV10": [-1223.4, null], "rev-vdW-DF2": [-855.1, null], "rev-vdW-DF2 with spin–orbit coupling": [-842.0, null], "optB86b-vdW": [-869.0, null], "LDA": [-908.1, null], "HSE06": [-1351.5, -28.0]}, "electrons_moved_up_across_each_gap_1e12_per_cm2": {"r²SCAN+rVV10": [-3.52, -0.06]}, "note_on_the_edges": "In rev-vdW-DF2, rev-vdW-DF2 with spin–orbit coupling, optB86b-vdW and LDA the filled and empty bands cross or nearly touch, so there is little or no gap.", "gap_eV": {"r²SCAN+rVV10": -0.051, "HSE06": 0.141}, "valence_and_conduction_edges_against_the_vacuum_above_eV": {"r²SCAN+rVV10": [-5.294, -5.345], "HSE06": [-5.51, -5.369]}, "their_places": {"r²SCAN+rVV10": ["0.30 of the way from Γ to M, with 0%, 52% and 48% on the layers from the bottom", "Γ, with 90%, 8% and 1% on the layers from the bottom"], "HSE06": ["0.30 of the way from Γ to M, with 0%, 46% and 54% on the layers from the bottom", "Γ, with 93%, 6% and 1% on the layers from the bottom"]}, "r²SCAN+rVV10_structure": {"cell_A": [[3.4881, -2.0138, 0.0], [3.4881, 2.0138, 0.0], [0.0, 0.0, 41.0]], "fractional_positions": {"Se": "0.0000 0.0000 0.1771; 0.3333 0.3333 0.2687; 0.0000 0.0000 0.3418; 0.6667 0.6667 0.4183; 0.0000 0.0000 0.5098; 0.6667 0.6667 0.5830; 0.3333 0.3333 0.6576; 0.6667 0.6667 0.7308; 0.3333 0.3333 0.8223", "In": "0.3333 0.3333 0.2074; 0.6667 0.6667 0.3097; 0.0000 0.0000 0.4485; 0.3333 0.3333 0.5508; 0.0000 0.0000 0.6897; 0.6667 0.6667 0.7920"}}, "notes_on_the_results": {"doubts": ["In r²SCAN+rVV10, rev-vdW-DF2, rev-vdW-DF2 with spin–orbit coupling, optB86b-vdW, LDA and HSE06 the gap of the stack is under 0.15 eV, or closed (bands that overlap can show as a negative gap, or as a small positive one). So small a gap is rough, since the k-mesh and the smearing can move it by a few hundredths of an eV or more."]}, "run_times": ["r²SCAN+rVV10 relaxation in VASP, 3 runs (5 atoms): 115 to 306 s each on 8 vCPUs (AMD EPYC, Intel Xeon).", "r²SCAN+rVV10 relaxation in VASP (15 atoms): 1,134 s on 16 vCPUs (AMD EPYC).", "r²SCAN+rVV10 single point and bands in VASP, 2 runs (15 atoms): 713 to 1,971 s each on 32 vCPUs (AMD EPYC, Intel Xeon).", "r²SCAN+rVV10 single points in VASP (5 atoms): 318 s on 32 vCPUs (Intel Xeon).", "rev-vdW-DF2 relaxation in VASP, 3 runs (5 to 15 atoms): 144 to 879 s each on 8 vCPUs (AMD EPYC).", "rev-vdW-DF2 single point and bands in VASP (15 atoms): 325 s on 16 vCPUs (AMD EPYC).", "rev-vdW-DF2 single point and bands with spin–orbit coupling in VASP, 2 runs (15 atoms): 1,083 to 3,807 s each on 32 vCPUs (AMD EPYC, Intel Xeon).", "rev-vdW-DF2 single point and bands in VASP (15 atoms): 336 s on 32 vCPUs (Intel Xeon).", "rev-vdW-DF2 single points in VASP (5 atoms): 93 s on 16 vCPUs (AMD EPYC).", "optB86b-vdW relaxation in VASP, 3 runs (5 to 15 atoms): 130 to 850 s each on 8 vCPUs (AMD EPYC, Intel Xeon).", "optB86b-vdW single point and bands in VASP (15 atoms): 268 s on 16 vCPUs (AMD EPYC).", "optB86b-vdW single point and bands in VASP (15 atoms): 525 s on 32 vCPUs (Intel Xeon).", "optB86b-vdW single points in VASP (5 atoms): 218 s on 16 vCPUs (Intel Xeon).", "LDA relaxation in VASP, 3 runs (5 to 15 atoms): 52 to 1,461 s each on 8 vCPUs (AMD EPYC, Intel Xeon).", "LDA single point and bands in VASP (15 atoms): 298 s on 16 vCPUs (AMD EPYC).", "LDA single point and bands in VASP (15 atoms): 529 s on 32 vCPUs (AMD EPYC).", "LDA single points in VASP (5 atoms): 195 s on 16 vCPUs (Intel Xeon).", "r²SCAN+rVV10 single points with spin in VASP (15 atoms): 2,703 s on 16 vCPUs (AMD EPYC).", "r²SCAN+rVV10 single points of the layers, together and alone, in VASP (15 atoms): 2,126 s on 32 vCPUs (Intel Xeon).", "HSE06-D3(BJ) single point in VASP (15 atoms): 8,141 s on 32 vCPUs (Intel Xeon)."]}